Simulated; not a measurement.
{"property": "binding of a point defect to a dislocation", "host": "InP", "host_structure": "zinc-blende", "dislocation": "Lomer edge dislocation", "burgers_vector": "1/2⟨110⟩, 4.18 Å long", "line": "⟨110⟩", "glide_plane": "{001}", "core": "In core", "form": "5/7 ring (rings as seen along the line)", "defect": "Bi in place of P", "series": ["Substitutes for P, and its vacancy, at the Lomer edge dislocation (In core) in InP, by defect", "Bi in place of P at the dislocations of InP, by dislocation"], "definition": "The defect's energy in the perfect crystal less that at its best place found at the core, each over the same cell without it, so that a positive value means attraction. The defect is defined by the atoms added and removed, and may take any shape. The main value has the Fermi level at the middle of each method's own gap, and on each side the charge that HSE06 makes stable there, among those found. The cores' own bands keep their filling.", "cell": "A periodic cell of 560 atoms, 16.7 Å long along the line, has two straight dislocations of opposite sign. Each lies 21 Å from the nearest other, and the cell was strained to cancel its mean stress, except along the line. The two cores are chemically unlike, and can carry opposite charges, which shifts each one's electrostatic potential. One dislocation takes the defect.", "method": "Plane-wave PAW DFT in our DFT code, at 0 K, with no vibrations or spin–orbit coupling. Every run has a cutoff of 330 eV (the middle of its fade, and below the program's default for many elements) and Gaussian smearing of 0.01 eV. r²SCAN relaxed the structures, at its own lattice. The values in HSE06 and a dielectric-dependent r²SCAN hybrid (10.3% exact exchange, which is 1/ε∞ in r²SCAN) are single points on those. Each supercell's energy follows our DFT code's search for lower electronic states, magnetic ones included. The reference is a perfect supercell of 576 atoms with the same length along the line. Forces are under 0.02 eV/Å, at the k-point (¼, ¼, ¼). Charged cells have Kumagai and Oba's correction, with r²SCAN's static permittivity (a mean of 12.7), and the two cells are aligned by the potential at the atoms farthest from the cores. A charge counts only where our own test finds its carriers bound to the defect, and not spread through the cell or along a core. A carrier that only a hybrid's own relaxation would trap is missed.", "search": "At the core the learned potential PET-MAD made 55 relaxations, from unlike sites and from random leaps. At each charge of the main search another learned potential relaxed 33 starts. DFT relaxed 16 structures: the lowest of those and some sites picked for their strain or bonding, and at other charges its own lowest and some with a bond opened. The perfect crystal was searched likewise, with 3 in DFT.", "known_errors": "This kind of calculation missed its small check against measurements. In Si, r²SCAN binds neutral O 44% and neutral B 90% more strongly than measured, and neutral Au 53% more weakly, though measurements average over sites. A weaker check of sites, mostly against images of nitride alloys, passed with 9 of 10: in eight cases in GaN, AlN and diamond (four from one experiment) r²SCAN puts the solute on the observed side of the core, as its size alone would, and in GaN it picks the dislocation that gathers more Al, but not the one that gathers more Mg. Binding energies in other hosts, and the charge levels, are unchecked. In 15 repeats, a cell with 1.8 times the atoms changed r²SCAN's binding by 0.025 eV (3%) on average, and by up to 0.08 eV (20%) for a charged dopant in GaAs. In 5, a longer line changed it by 0.016 eV (1%) on average. In 29 random cases, two searches from different seeds, one twice as wide and neither with exchanges of atoms, gave main values within 0.05 eV in 25. For a vacancy and an interstitial in SiC they differed by 0.6 and 0.7 eV (19 and 66%). In 6 cases the energy at some charge differed by over 0.1 eV, so the other charges and the levels are less sure. On 67 bindings in 14 semiconductors, r²SCAN in VASP differed by 0.024 eV (2%) on average, and at most by 0.18 eV (43%), for Cu in InP. That leaves out five in which VASP ended in another spin state, and those in which it gave no value. In 58 tests of r²SCAN, PBEsol and RPBE on small cells, these settings gave forces within 0.5% of those at 600 eV with the default cores.", "doubts": ["Some of these results are doubtful; see the notes after them."], "charge": {"at_the_core": 0, "in_the_perfect_crystal": 0}, "binding_energy_eV": {"r²SCAN": 1.3, "HSE06": 1.3, "dielectric-dependent r²SCAN hybrid": 1.32}, "by_charge": {"+3": {"r²SCAN at the core": "4 In at 2.90–3.01 Å, 1.0 μB, but not stable while the clean core is neutral, so the core itself may hold these carriers", "r²SCAN in the perfect crystal": "not calculated"}, "+2": {"r²SCAN at the core": "4 In at 2.90–3.02 Å, 0.0 μB, but not stable while the clean core is neutral, so the core itself may hold these carriers", "r²SCAN in the perfect crystal": "leaves holes in a band"}, "+1": {"r²SCAN at the core": "4 In at 2.90–3.02 Å, 1.0 μB, but not stable while the clean core is neutral, so the core itself may hold these carriers", "r²SCAN in the perfect crystal": "not calculated"}, "0": {"r²SCAN at the core": "4 In at 2.90–3.02 Å, 0.0 μB", "r²SCAN in the perfect crystal": "4 In at 2.80 Å, 0.0 μB", "binding_eV": {"r²SCAN": 1.3, "HSE06": 1.3}}, "−2": {"r²SCAN at the core": "leaves electrons in a band", "r²SCAN in the perfect crystal": "leaves electrons in a band"}}, "charge_levels": {"about": "Transitions between the charges that count, in eV above the perfect crystal's valence edge, so with no shallow, hydrogen-like ones. HSE06 has only the charges that r²SCAN makes stable, or nearly so, in or near its gap, at the core or in the crystal. The core's are given only within the window in which the clean core stays neutral, as judged by the clean array's bands and by opening a bond to trap two carriers.", "r²SCAN": {"crystal's_gap": 1.03, "in_the_perfect_crystal": "none found", "window": [0.37, 0.61], "at_the_core": "none found", "binding_eV_with_the_Fermi_level_at_the_window's_ends": [1.3, 1.3]}, "HSE06": {"crystal's_gap": 1.36, "in_the_perfect_crystal": "none found", "window": [0.59, 0.91], "at_the_core": "none found", "binding_eV_with_the_Fermi_level_at_the_window's_ends": [1.33, 1.3]}}, "by_place": {"about": "r²SCAN's binding at each unlike place that it relaxed, with the charge 0 there and in the perfect crystal. ", "columns": ["x from the core's middle (Å)", "y", "the clean site's volume (% over the crystal's)", "nearest atoms", "binding (eV)"], "rows": [[0.0, 2.2, 22.1, "4 In at 2.90–3.02 Å", 1.3], [-4.6, 2.8, 3.2, "4 In at 2.82–2.91 Å", 0.43], [-3.2, -0.1, 1.1, "4 In at 2.78–2.91 Å", 0.21], [-10.3, -9.0, -0.3, "4 In at 2.79–2.81 Å", -0.02, "between the dislocations"], [0.0, -6.3, -5.9, "4 In at 2.74–2.77 Å", -0.57]]}, "structures_in_r²SCAN": {"about": "Of the main states. Atoms are given in Å from the guest, with z along the line, and at the core y normal to {001}. The crystal's nearest neighbours are 2.56 Å apart. A Löwdin charge depends on its basis, and suits only a comparison of the two places.", "clean_core": {"period_ang": 4.18, "in_8.35_ang_of_line": {"rings_of_3_4_5_or_7_atoms": {"5": 4, "7": 4}, "atoms_without_their_four_usual_neighbours": {"In bonded to 1 In and 3 P": 4}}, "shortest_and_longest_bonds_ang": {"In–P": [2.47, 2.79], "In–In": [2.74, 2.74]}, "least_and_greatest_bond_angle_deg": [99, 133]}, "at_the_core": {"ang_from_the_core's_middle": 2.2, "side": "away from the extra half-plane (stretched)", "clean_site's_Voronoi_volume_percent_over_the_crystal's": 22.1, "clean_site's_neighbours": {"In": 4}, "nearest_atoms": "4 In at 2.90–3.02 Å", "ang_off_its_site": 0.18, "host_atoms_that_moved_over_0.3_bonds": 0, "Lowdin_charge_e": -0.03, "moment_added_to_the_cell_muB": 0.0, "atoms": ["Bi 0.00 0.00 0.00", "In 0.00 1.87 2.21", "In 0.00 1.87 -2.21", "In -2.79 -1.15 0.00", "In 2.80 -1.15 0.00", "P 0.00 0.19 4.22", "P 0.00 0.19 -4.23", "P -3.16 -2.47 -2.14", "P -3.16 -2.47 2.14", "P 3.16 -2.47 2.14", "P 3.16 -2.47 -2.14", "P 2.13 3.45 2.11", "P -2.13 3.45 -2.11", "P 2.13 3.45 -2.11", "P -2.13 3.45 2.11"]}, "in_the_perfect_crystal": {"nearest_atoms": "4 In at 2.80 Å", "ang_off_its_site": 0.01, "host_atoms_that_moved_over_0.3_bonds": 0, "Lowdin_charge_e": -0.04, "moment_added_to_the_cell_muB": 0.0, "relaxation_volume_from_the_cell's_pressure_ang3": 20.3, "atoms": ["Bi 0.00 0.00 0.00", "In -1.33 0.94 2.28", "In -1.33 0.94 -2.28", "In 2.64 0.94 0.00", "In -0.01 -2.80 0.00", "P 0.00 0.00 4.24", "P 0.00 0.00 -4.24", "P 3.68 0.00 2.12", "P 1.22 -3.47 2.12", "P 3.68 0.00 -2.13", "P 1.22 -3.47 -2.13", "P 2.45 3.48 0.00", "P -2.46 -3.47 0.00", "P -1.23 3.48 2.12", "P -1.23 3.48 -2.12", "P -3.69 0.00 2.12", "P -3.69 0.00 -2.12"]}}, "notes_on_the_results": {"doubts": ["So whatever happens over about 5 Å from a core may owe more to the cell than to a lone dislocation."]}, "run_times": ["r²SCAN relaxation of the host alone in the dipole's cell, with a search for lower electronic states, in our DFT code (560 atoms): 52 s on one H200.", "a search of a defect's sites and shapes, with the learned potential PET-MAD, 2 runs (560 to 576 atoms): 111 to 180 s each on 16 vCPUs (Intel Xeon).", "r²SCAN relaxation of the defect in the dipole's cell, with a search for lower electronic states, in our DFT code, 16 runs (560 atoms): 45 to 316 s each on one H100.", "relaxations with a learned potential, and not DFT, 8 runs (560 to 576 atoms): 2 to 9 s each on one shared H100.", "r²SCAN relaxation of the host after the guest has left, in the dipole's cell, with a search for lower electronic states, in our DFT code, 2 runs (560 atoms): 70 to 76 s each on one H100.", "HSE06 single point of the defect in the dipole's cell, with a search for lower electronic states, in our DFT code, 4 runs (560 atoms): 116 to 120 s each on one H100.", "HSE06 single point of the host alone in the dipole's cell, with a search for lower electronic states, in our DFT code (560 atoms): 99 s on one H200.", "r²SCAN relaxation of carriers that the clean core traps, in the dipole's cell, with a search for lower electronic states, in our DFT code (560 atoms): 52 s on one H200.", "HSE06 single point of carriers that the clean core traps, in the dipole's cell, with a search for lower electronic states, in our DFT code (560 atoms): 107 s on one H100.", "r²SCAN relaxation of carriers that the clean core traps, in the dipole's cell, with a search for lower electronic states, in our DFT code (560 atoms): 63 s on one H100.", "dielectric-dependent r²SCAN hybrid single point of the defect in the dipole's cell, with a search for lower electronic states, in our DFT code (560 atoms): 144 s on one H100.", "dielectric-dependent r²SCAN hybrid single point of the host alone in the dipole's cell, with a search for lower electronic states, in our DFT code (560 atoms): 132 s on one H200.", "r²SCAN relaxation of the host alone in the perfect supercell, with a search for lower electronic states, in our DFT code (576 atoms): 46 s on one H100.", "r²SCAN relaxation of the defect in the perfect supercell, with a search for lower electronic states, in our DFT code, 3 runs (576 atoms): 51 to 72 s each on one H100.", "HSE06 single point of the defect in the perfect supercell, with a search for lower electronic states, in our DFT code (576 atoms): 121 s on one H100.", "HSE06 single point of the host alone in the perfect supercell, with a search for lower electronic states, in our DFT code (576 atoms): 111 s on one H200.", "dielectric-dependent r²SCAN hybrid single point of the defect in the perfect supercell, with a search for lower electronic states, in our DFT code (576 atoms): 164 s on one H100.", "dielectric-dependent r²SCAN hybrid single point of the host alone in the perfect supercell, with a search for lower electronic states, in our DFT code (576 atoms): 148 s on one H200."]}